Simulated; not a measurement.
{"formula": "Y2CTe", "space_group": "R3m", "property": "Bader charges", "method": {"name": "r²SCAN, with Bader's analysis of the density", "program": "our DFT code", "known_error": "In our tests on over 100 crystals, our DFT code's and VASP's mean charges of an element differed by 0.01 e in the median, and by about 0.3 e at most, in perchlorates, where our DFT code's match a calculation with all the electrons."}, "notes": ["A Bader charge is not an oxidation state: in a salt it's usually smaller, and in an alloy it also counts how the atoms share the space.", "Our own script averages the atoms' charges, and gives any maximum of the density on a bond between two like atoms of a non-metal or metalloid to those atoms.", "Electrons between the atoms, as in an electride, count as an atom's unless the density has a maximum there.", "The values leave out spin–orbit coupling."], "caution": "The crystal's structure or ground state is in some doubt; see the notes after the results.", "values": {"mean_charges_e": {"Y": 1.8, "C": -2.29, "Te": -1.31}, "mean_basin_volumes_Å3": {"Y": 15.5, "C": 22.3, "Te": 36.4}}, "structure": {"cell": {"a": 3.83, "c": 21.195}, "sites": [["Y", "3a", 0, 0, 0], ["Y", "3a", 0, 0, 0.2087], ["C", "3a", 0, 0, 0.6028], ["Te", "3a", 0, 0, 0.7711]], "relaxed_in": "r²SCAN", "starting_structure": "a calculated one from the Alexandria database"}, "ground_state": {"method": "r²SCAN", "program": "our DFT code", "energy_above_hull_meV_per_atom": 53, "magnetic_order": "none"}, "notes_on_the_results": {"notes": ["The remaining notes are on the crystal's structure and ground state.", "The crystal lies 53 meV per atom above another structure of this formula, one from OQMD in space group P6_3/mmc.", "The ground state's bands, in r²SCAN, touch or overlap only slightly, and that functional can close a real gap.", "Spin–orbit coupling takes the ground state's density of states at the Fermi level from 0.04 to 0.07 per eV per atom."]}, "run_times": {"this_property": ["Our DFT code, r²SCAN single point with Bader charges (4 atoms, 2,916 k-points): 33 s on 4 vCPUs (Intel Xeon)."]}}